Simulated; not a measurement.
{"formula": "Ba5Ta4O15", "space_group": "P-3m1", "property": "the gap in a hybrid made for molecules, with unscreened exchange at long range", "method": {"name": "a long-range corrected hybrid, starting from the crystal as relaxed in r²SCAN", "program": "dft", "settings": {"hybrid": "LC-wPBE"}, "run_in": "LC-ωPBE", "as_run": ["The DFT code calculated the crystal as relaxed in r²SCAN, with no atom moved, in LC-ωPBE, which has no exact exchange at short range and 100% at long range, on PBE."], "in_general": "CAM-B3LYP (Yanai et al., 2004) and LC-ωPBE (Vydrov and Scuseria, 2006) lack a crystal's screening. Spin–orbit coupling and zero-point motion are left out. Allowing for those, in our tests CAM-B3LYP's gaps were 1 to 3 eV too wide in semiconductors and main-group oxides, and LC-ωPBE's 4 to 5, reaching 5 and 7 with partly filled d shells. CAM-B3LYP was within about 1 eV in alkali halides and alkaline-earth fluorides. The DFT code gives the levels and the moments. Our own scripts find the band edges, taking levels between the k-mesh's points from a like hybrid of shorter range."}, "notes": ["The DFT code calculated the crystal as relaxed in r²SCAN, with no atom moved, in LC-ωPBE, which has no exact exchange at short range and 100% at long range, on PBE."], "values": {"band_gap_by_LC-ωPBE_in_eV": 9.9}, "structure": {"cell": {"a": 5.8, "c": 11.85}, "sites": [["Ba", "1a", 0, 0, 0], ["Ba", "2d", "1/3", "2/3", 0.2114], ["Ba", "2d", "1/3", "2/3", 0.5681], ["Ta", "2c", 0, 0, 0.3137], ["Ta", "2d", "1/3", "2/3", 0.8962], ["O", "3e", 0.5, 0, 0], ["O", "6i", 0.1633, 0.8367, 0.3859], ["O", "6i", 0.1689, 0.8311, 0.8093]], "relaxed_in": "r²SCAN", "starting_structure": "a measured one from the Crystallography Open Database"}, "notes_on_the_results": {"notes": ["Band gap (LC-ωPBE): 9.90 eV, indirect, from A to Γ. At their nearest, the two edges' k-points lie 0.27 Å⁻¹ apart. The least direct gap is 9.93 eV, at A. r²SCAN's own gap is 3.62 eV, and its least direct gap is 3.65 eV."]}, "run_times": {"this_calculation": ["LC-ωPBE single point (24 atoms, 36 k-points): 39 s on 16 vCPUs (AMD EPYC).", "The DFT code, double-range-separated hybrid single point with band energies (24 atoms, 36 k-points, bands at 3 k-points): 76 s on 16 vCPUs (AMD EPYC).", "Together these used 31 vCPU-minutes."]}}